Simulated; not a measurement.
{"formula": "BiInSe3", "space_group": "R3m", "property": "point defect", "of": {"defect": "N on Se's site", "site": ["Se", "3a", 0, 0, 0.3886]}, "method": {"name": "HSE06 supercell at one k-point, with the atoms held where r²SCAN+rVV10 left them after a search in PBEsol, and corrected for its size", "program": "VASP 6.6.1, with our DFT code for the band gap and the permittivities, and pydefect 0.10.1 for the correction", "known_error": "Only two deep acceptors' levels were checked, which were 0.06 and 0.13 eV deeper than measured."}, "notes": ["Charges from +1 to −1 were calculated, in a supercell of 50 atoms whose images lie 10.7 Å apart. There, at one mean-value k-point, away from Γ, VASP relaxed nine defect structures with PBEsol, and then, with r²SCAN+rVV10, the best at each charge that the defect held. A relaxation stops, often at its first step in the second functional, once it is predicted to gain under 4 meV more in the first or 8 meV in the second, and that gain is counted. One that runs out of steps may have up to 50 meV left. The size correction (after Kumagai and Oba) uses a static permittivity of 13 to 53 by axis. Of three sites it is on the one that is lowest at a charge of −1, by 0.33 and 0.65 eV in PBEsol. Its other charges were started only there, and on another site its levels may differ.", "Only the nearest neighbours are listed, so longer bonds may be left out.", "A shallow level's depth isn't the hybrid's own, since the model takes its mass and permittivity from the study in r²SCAN.", "The remaining notes are on the crystal's structure and ground state.", "The ground state's two gaps alone don't show whether spin–orbit coupling has inverted the bands.", "Without spin–orbit coupling, the gap in r²SCAN+rVV10 of a compound of Pb, Bi or Po can be far wider than the real one, as it is in PbTe and Bi₂Te₃.", "With spin–orbit coupling a gap in r²SCAN+rVV10 is usually too narrow, unless the bands are inverted, so it needn't be nearer the real one than the gap without."], "caution": "Some of these results are doubtful; see the notes after them.", "values": {"host_band_gap_eV": 1.22, "stable_charges": [0, -1], "transition_levels": [{"charges": "0/-1", "above_valence_band_eV": 0.0, "below_conduction_band_eV": 1.22, "kind": "shallow acceptor"}]}, "structure": {"cell": {"a": 4.046, "c": 28.743}, "sites": [["Bi", "3a", 0, 0, 0], ["In", "3a", 0, 0, 0.2021], ["Se", "3a", 0, 0, 0.3886], ["Se", "3a", 0, 0, 0.5968], ["Se", "3a", 0, 0, 0.8232]], "relaxed_in": "r²SCAN+rVV10", "starting_structure": "a calculated one from the Materials Project"}, "ground_state": {"method": "r²SCAN+rVV10", "program": "our DFT code", "energy_above_hull_meV_per_atom": 4, "magnetic_order": "none"}, "notes_on_the_results": {"notes": ["VASP then ran HSE06 on two of the defect's structures and on the perfect cell, with the atoms held. Those are the states that were stable in r²SCAN or might become so, and the hybrid hasn't tested any other charge. The valence-band top is the perfect cell's highest level, moved by r²SCAN's step from its k-point to the true top, and the gap of 1.2 eV is HSE06's by our DFT code. These values leave out spin–orbit coupling, which narrows the ground state's gap by 0.51 eV.", "As the Fermi level rises through the gap, the defect's charge goes from 0 to −1. (0/−1) is shallow: no deeper state of its hole was found, and a hydrogen-like model with a calculated band mass of 0.61 free-electron masses binds it by under 0.01 eV. No positive state was found to be stable in the gap.", "Counting from the valence-band top, the study from r²SCAN+rVV10's energies, in the same gap, has (0/−1) shallow, under 0.01 eV from the valence-band top by a hydrogen-like model.", "At a charge of −1, it has 3 Bi at 2.23 Å, where Se had 3 Bi at 2.82 Å, and lies 0.8 Å off the site.", "In HSE06 some of the charge is in a band at a charge of 0, so that state is left out.", "These further numbers aren't settled. A state at a charge of 0 isn't counted, since some of the charge is in a band. If it is counted, then by HSE06's own states, at 0 and −1, (0/−1) lies 0.07 eV inside the valence band. The energy of so spread a hole depends on the cell. At its one k-point, the perfect crystal's highest filled level lies 0.13 eV below the valence-band top, and the hole gains up to 0.10 eV by exchange with itself."]}, "run_times": {"this_property": ["Our DFT code, r²SCAN single point, 2 runs (5 atoms): 8 s (100 k-points) and 16 s (392 k-points) on 4 vCPUs (AMD EPYC).", "Our DFT code, r²SCAN single point with band energies, 3 runs (5 atoms): from 7 s (144 k-points, bands at 4 k-points) to 13 s (100 k-points, bands at 33 k-points) on 4 vCPUs (AMD EPYC), summing to 32 s.", "Our DFT code, HSE06 single point with band energies (5 atoms, 121 k-points, bands at 7 k-points): 2.3 min on 16 vCPUs (AMD EPYC).", "Our DFT code, r²SCAN DFPT Γ-point phonons, permittivity and Born charges with their ground state (5 atoms, 200 k-points, further k-points of its own for the field's response): 36 s on 16 vCPUs (AMD EPYC).", "pydefect, finite-size charge corrections, 10 runs: 2 to 3 s each on 4 vCPUs (AMD EPYC), summing to 21 s.", "Its runs, timed or not, include those on the perfect crystal, and the semilocal search for the defect's structures."]}}